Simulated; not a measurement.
{"formula": "Rb2NaFeOF5", "space_group": "I4mm", "property": "magnetic ground state among collinear orders", "method": {"name": "r²SCAN+U (U = 2.5 eV on Fe)", "program": "dft", "known_error": "On oxides and halides with a U in our tests, it told rightly whether a magnet has a net moment or is an antiferromagnet in 158 of 184, missed measured ordered moments by 0.3 μB on average, and gave an order to 10 of 11 that really have none. Its competing phases and elements may have used any of our builds. Put on one zero, their energies agreed within 0.13 meV per atom in nine of ten, but about one magnetic run in fifty ended in another state."}, "notes": ["The moments are spins alone, and a site's is that within a sphere whose radius is about 0.4 of its atom's shortest bond.", "A label such as F2 counts that element's sites, in the structure's order.", "In our tests on five chlorides and bromides, the gap in r²SCAN with a U was up to 1.5 eV too narrow. We have tested no fluoride, whose gap may be several eV too narrow."], "caution": "Some of these results are doubtful; see the notes after them.", "structure": {"cell": {"a": 5.978, "c": 8.274}, "sites": [["Rb", "4b", 0, 0.5, 0], ["Na", "2a", 0, 0, 0.2475], ["Fe", "2a", 0, 0, 0.7393], ["O", "2a", 0, 0, 0.5388], ["F", "2a", 0, 0, 0.9705], ["F", "8c", 0.2304, 0.2304, 0.7535]], "relaxed_in": "r²SCAN+U (U = 2.5 eV on Fe)", "starting_structure": "a calculated one from the Open Quantum Materials Database"}, "values": {"magnetic_order": "antiferromagnetic", "kind_of_order_is_decided_in_this_method": false, "net_moment_μB_per_formula_unit": 0.0, "site_moments_μB": {"Fe": [3.1, -3.1], "O": [0.11, -0.11], "F2": [0.05, -0.05]}, "list_of_orders": [{"order": "the ground state's order (spins opposed in half of the Fe–Fe pairs at 5.91 Å and all at 5.98 Å)", "energy_meV_per_magnetic_atom": -0.4}, {"order": "parallel spins", "energy_meV_per_magnetic_atom": 0}, {"order": "spins opposed in half of the Fe–Fe pairs at 5.91 Å and half at 5.98 Å", "energy_meV_per_magnetic_atom": 0.1}, {"order": "spins opposed in all of the Fe–Fe pairs at 5.91 Å and none at 5.98 Å", "energy_meV_per_magnetic_atom": 1.0}]}, "ground_state": {"method": "r²SCAN+U", "program": "dft", "energy_above_hull_meV_per_atom": 84}, "notes_on_the_results": {"notes": ["By their coarse meshes of k-points, the list's energies can be several meV off.", "The magnetic order is undecided, since the lowest states are too close to rank with confidence. One of them has a net moment of 4.0 μB per formula unit, and the values are for another. Spins are opposed in half of the Fe–Fe pairs at 5.91 Å and in all at 5.98 Å. The spins form alternating (110) layers, 4.2 Å apart.", "This is the lowest state found from five collinear starts. The list's distances and energies, per Fe, are from rougher runs with fewer k-points, on the structure relaxed from parallel spins. With the full k-points, and relaxed only where that promised a gain, this state lies 0.4 meV per Fe below parallel spins. Relaxing this order promised next to no gain, so its structure is the one to which the parallel start relaxed. The gap depends on the order: in r²SCAN+U and on the same k-points, another state, with a net moment of 4.0 μB per formula unit, has a gap that is 0.25 eV narrower. The list leaves out the state without moments, which lies at +2572.", "The electrons with a U may settle in several states, and this is the lowest that a search found in this cell."]}}